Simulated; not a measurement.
{"what": "The passage of one Nb atom through monolayer 1H-MoSe₂ with two neighbouring empty Se columns.", "series": ["Metals through monolayer 1H-MoSe₂ with two neighbouring empty Se columns (the metal changes)", "Nb through openings in monolayer 1H-MoSe₂ (the opening changes)"], "method": "Plane-wave PAW DFT in our DFT code, with a smooth cutoff about 450 eV, Gaussian smearing of 0.01 eV, a dipole correction and a search for lower electronic states at each minimum and top. Structures, and every value that names no other method, are from r²SCAN+rVV10 on Γ alone, at its own lattice constant. The values of HSE06+rVV10, rev-vdW-DF2, RPBE are single points at those structures, and not their own minima or saddles. HSE06's rVV10 has our DFT code's own fitted damping. RPBE has no dispersion. Each value under energies includes the change that r²SCAN+rVV10 gave on a Γ-centred 3×3 k-mesh. The periodic cell is neutral, with one guest, and the sheet free-standing, with no substrate, metal film or field. Energies are static, with no zero-point or thermal terms, and with collinear spin and no spin–orbit coupling.", "search": "The learned potential PET-MAD-S 1.6 proposed the structures: it dropped the atom on up to ten spots of each face (or of one, where they're alike) and put it at 16 random places in the sheet, all within 3.1 Å of the defect's middle, and relaxed 14 ways through, of which 3 had their minima relaxed in DFT. The minima and tops given here were then relaxed in r²SCAN+rVV10, with every atom free and the cell fixed, the tops by a climbing elastic band. The atom was also dropped into the widest channel, and straight over the potential's best landing, in r²SCAN+rVV10 itself. The path is the lowest over all those hops, which may be joined through copies by symmetry. Hops that looked far lower than the highest weren't climbed. No search was made for a path on which one of the sheet's atoms goes on in the guest's place, so a lower route may exist. The landings and the path were chosen on the coarser k-mesh. In choosing the deepest minimum, two more within 0.15 eV of the lowest were also compared on the finer one.", "lab_check": "The barriers are unchecked, as we found no measured one for a metal's passage through a known opening. Against related measurements, mostly on supported sheets or bulk crystals, r²SCAN+rVV10 missed two of our marks. Taking a top under the free atom's energy plus 0.3 eV as passable, it gave 4 of 5 reported outcomes (3 of them inferred with DFT's help), but not the only one that was blocked, Au at bilayer silica. For K on graphene it gave a binding 46% (0.46 eV) stronger, and a height just over 7% lower, than those on graphite, against marks of 25% and 7%. It met our marks on 6 bond lengths in graphene's holes (1.2% off on average; 4 are EXAFS fits of N-doped carbon powders) and on adatoms' sites and magnetism (5 of 6 right, but not Co's site).", "known_errors": "The search can miss a lower path or minimum. A second one, with other random starts and twice the effort, moved 5 of 58 random cases' barriers by over 0.1 eV: one down by 0.4 eV (53%), and four up by 8 to 14%. Another learned potential led DFT to a barrier over 0.1 eV lower in 2 of 27 (by 4 to 5%), and to such a deeper minimum in 1 of 28 (by 7% of its binding). Cells about twice as large moved 10 barriers by 0.05 eV on average (1.5% of their mean, but 45% of the smallest), and their binding energies by up to 7%, though the cases that depend most on the k-mesh weren't among them. In 4 cases VASP, on the same structures, differed by up to 0.02 eV in the barrier (at most 8%) and up to 0.13 eV in the binding energy (29% of that one).", "definitions": "A minimum counts if the guest has pulled none of the sheet's atoms from its place and lies within 3.9 Å of the defect's axis, or else only where no other was found. A landing is the lowest such one that an atom dropped from that side relaxed into, which can lie within the sheet, or at which the proposed paths stopped at over 2.2 Å from the middle on that side, if the way from there has the same top. A barrier is the path's top over that landing, so it leaves out the energy to get away again afterwards. The binding energy is the free atom's and the empty sheet's, less that of the deepest minimum that counts, which needn't lie on the path. A height is over the sheet's middle plane, as that lies about the atom. The solid metal is bcc Nb.", "empty_sheet": {"cell": "Mo27Se50", "unstrained_lattice_constant_A": 3.304, "faces_are_alike": true, "widest_straight_channel_radius_to_the_nuclei_A": 2.0, "cell_moment_muB": {"r²SCAN+rVV10": 0.0, "HSE06+rVV10": 0.0, "rev-vdW-DF2": 0.0, "RPBE": 0.0}, "highest_filled_and_lowest_empty_level_from_the_upper_vacuum_eV": {"r²SCAN+rVV10": [-5.41, -4.77], "HSE06+rVV10": [-5.7, -4.52]}, "about": "This is the lowest form that was found from starts near the plain cut. One whose atoms have hopped to other sites could be lower.", "largest_move_as_the_opening_relaxed_A": 1.86}, "free_atom_moment_muB": {"r²SCAN+rVV10": 5.0, "HSE06+rVV10": 5.0, "rev-vdW-DF2": 5.0, "RPBE": 5.0}, "outcome": "A trap lies on the path, out of which the atom has to climb about 0.9 eV in r²SCAN+rVV10, more than the barrier from above. In r²SCAN+rVV10 the opening holds the atom 4.3 eV more tightly than the perfect sheet does, so getting away costs more than passing. In its deepest minimum the guest has taken the site of one Mo, which it has pushed 1.9 Å away. That minimum still counts, as that atom keeps at least half of its bonds.", "energies": {"barrier_from_above_eV": {"r²SCAN+rVV10": 0.56, "HSE06+rVV10": 0.52, "rev-vdW-DF2": 0.47, "RPBE": 0.62}, "binding_energy_eV": {"r²SCAN+rVV10": 6.52, "HSE06+rVV10": 6.8, "rev-vdW-DF2": 6.98, "RPBE": 5.86}, "top_over_the_free_atom_eV": {"r²SCAN+rVV10": -5.66, "HSE06+rVV10": -5.92, "rev-vdW-DF2": -6.25, "RPBE": -4.99}, "top_over_the_deepest_minimum_eV": {"r²SCAN+rVV10": 0.86, "HSE06+rVV10": 0.87, "rev-vdW-DF2": 0.73, "RPBE": 0.87}, "deepest_minimum_over_the_solid_metal_eV": {"r²SCAN+rVV10": 0.24}, "top_over_the_solid_metal_eV": {"r²SCAN+rVV10": 1.1}, "deepest_minimum_over_an_adatom_on_the_perfect_sheet_eV": {"r²SCAN+rVV10": -4.33, "HSE06+rVV10": -4.53, "rev-vdW-DF2": -4.52, "RPBE": -4.16}, "top_over_an_adatom_on_the_perfect_sheet_eV": {"r²SCAN+rVV10": -3.47, "HSE06+rVV10": -3.65, "rev-vdW-DF2": -3.79, "RPBE": -3.29}}, "agreement": {"barrier_from_above": "The 4 functionals span 0.15 eV (27% of r²SCAN+rVV10's value), and agree on the sign.", "binding_energy": "The 4 functionals span 1.12 eV (17% of r²SCAN+rVV10's value), and agree on the sign.", "top_over_the_free_atom": "The 4 functionals span 1.26 eV (22% of r²SCAN+rVV10's value), and agree on the sign."}, "landing_from_above": {"height_A": 1.76, "nearest_neighbours_A": {"Mo": [2.49, 2.53, 2.69], "Se": [2.63, 2.65, 2.75]}, "guest_hirshfeld_moment_muB": 0.06, "guest_bader_charge_e": 0.98, "sheet_bonds_opened": ["Mo–Mo from 2.69 to 3.36 Å", "Mo–Mo from 2.35 to 2.88 Å"], "sheet_bonds_made": ["Mo–Se from 4.20 to 2.79 Å"], "largest_move_of_a_sheet_atom_A": 1.16, "cell_moment_muB": {"r²SCAN+rVV10": 1.0, "HSE06+rVV10": 1.0, "rev-vdW-DF2": 1.0, "RPBE": 1.0}, "highest_filled_and_lowest_empty_level_from_the_upper_vacuum_eV": {"r²SCAN+rVV10": [-5.1, -4.76], "HSE06+rVV10": [-5.41, -4.7]}}, "deepest_minimum": {"height_A": 0.2, "nearest_neighbours_A": {"Mo": [2.48, 2.7, 3.0, 3.14], "Se": [2.58, 2.73, 2.79, 2.9]}, "guest_hirshfeld_moment_muB": 0.02, "guest_bader_charge_e": 1.21, "sheet_bonds_opened": ["Mo–Se from 2.53 to 4.34 Å", "Mo–Se from 2.53 to 4.16 Å"], "sheet_bonds_made": ["Mo–Se from 3.78 to 2.72 Å", "Mo–Se from 4.20 to 2.82 Å"], "largest_move_of_a_sheet_atom_A": 1.87, "cell_moment_muB": {"r²SCAN+rVV10": 1.0, "HSE06+rVV10": 1.0, "rev-vdW-DF2": 1.0, "RPBE": 1.0}, "highest_filled_and_lowest_empty_level_from_the_upper_vacuum_eV": {"r²SCAN+rVV10": [-5.3, -4.93], "HSE06+rVV10": [-5.58, -4.81]}}, "top_of_the_path": {"height_A": 0.83, "nearest_neighbours_A": {"Mo": [2.44, 2.56, 2.61, 2.94], "Se": [2.62, 2.68, 2.71]}, "guest_hirshfeld_moment_muB": 0.01, "guest_bader_charge_e": 1.01, "sheet_bonds_opened": ["Mo–Mo from 2.52 to 3.22 Å", "Mo–Mo from 2.70 to 4.18 Å", "Mo–Mo from 2.35 to 2.86 Å"], "sheet_bonds_made": ["Mo–Mo from 3.89 to 2.37 Å"], "largest_move_of_a_sheet_atom_A": 1.3, "cell_moment_muB": {"r²SCAN+rVV10": 1.0, "HSE06+rVV10": 1.0, "rev-vdW-DF2": 1.0, "RPBE": 1.0}, "highest_filled_and_lowest_empty_level_from_the_upper_vacuum_eV": {"r²SCAN+rVV10": [-5.39, -5.06], "HSE06+rVV10": [-5.63, -4.94]}, "energy_of_bending_the_sheet_alone_eV": 1.73}, "path": {"about": "From above to below, in r²SCAN+rVV10, without the finer mesh. Energies count from the landing from above, and the images' include the smearing's entropy.", "steps": [{"minimum_eV": 0.0, "height_A": 1.76, "nearest_neighbours_A": {"Mo": [2.49, 2.53, 2.69], "Se": [2.63, 2.65, 2.75]}}, {"hop": "climbed", "top_eV": 0.51, "images_height_A": [1.76, 1.7, 1.71, 1.68, 1.67], "images_eV": [0.0, 0.04, 0.11, 0.51, -0.29], "images_cell_moment_muB": [1.0, 1.0, 1.0, 1.0, 1.0]}, {"minimum_eV": -0.29, "height_A": 1.67, "nearest_neighbours_A": {"Mo": [2.52, 2.54, 3.37], "Se": [2.54, 2.62, 2.72]}}, {"hop": "a copy of another by symmetry", "top_eV": 0.45, "images_height_A": [1.67, 1.62, 1.56, 1.48, 1.56], "images_eV": [-0.29, 0.48, 0.38, 0.4, -0.03], "images_cell_moment_muB": [1.0, 1.0, 1.0, 3.0, 1.0]}, {"minimum_eV": -0.03, "height_A": 1.56, "nearest_neighbours_A": {"Mo": [2.44, 2.56, 2.96, 3.36], "Se": [2.62, 2.66, 2.7]}}, {"hop": "a copy of another by symmetry", "top_eV": 0.57, "images_height_A": [1.56, 0.83, 0.44, 0.1, -0.0], "images_eV": [-0.03, 0.57, 0.37, -0.04, -0.15], "images_cell_moment_muB": [1.0, 1.0, 1.0, 1.0, 1.0]}, {"minimum_eV": -0.15, "height_A": 0.0, "nearest_neighbours_A": {"Mo": [2.52, 2.54, 2.68, 2.76], "Se": [2.67, 2.67, 2.74, 2.74, 2.88, 2.88]}}, {"hop": "climbed", "top_eV": 0.57, "images_height_A": [0.0, -0.1, -0.44, -0.83, -1.56], "images_eV": [-0.15, -0.04, 0.37, 0.57, -0.03], "images_cell_moment_muB": [1.0, 1.0, 1.0, 1.0, 1.0]}, {"minimum_eV": -0.03, "height_A": -1.56, "nearest_neighbours_A": {"Mo": [2.44, 2.56, 2.96, 3.36], "Se": [2.62, 2.66, 2.7]}}, {"hop": "climbed", "top_eV": 0.45, "images_height_A": [-1.56, -1.48, -1.56, -1.62, -1.67], "images_eV": [-0.03, 0.4, 0.38, 0.48, -0.29], "images_cell_moment_muB": [1.0, 3.0, 1.0, 1.0, 1.0]}, {"minimum_eV": -0.29, "height_A": -1.67, "nearest_neighbours_A": {"Mo": [2.52, 2.54, 3.37], "Se": [2.54, 2.62, 2.72]}}, {"hop": "a copy of another by symmetry", "top_eV": 0.51, "images_height_A": [-1.67, -1.68, -1.71, -1.7, -1.76], "images_eV": [-0.29, 0.51, 0.11, 0.04, 0.0], "images_cell_moment_muB": [1.0, 1.0, 1.0, 1.0, 1.0]}, {"minimum_eV": 0.0, "height_A": -1.76, "nearest_neighbours_A": {"Mo": [2.49, 2.53, 2.69], "Se": [2.63, 2.65, 2.75]}}], "crosses_this_far_from_the_axis_A": 1.8, "higher_paths_tops_eV": [0.78, 0.78, 1.18]}, "structures": {"about": "Cartesian positions in Å, from r²SCAN+rVV10, of the guest and of 24 of the sheet's atoms about its way.", "cell": [[14.866, 8.583, 0.0], [-14.866, 8.583, 0.0], [0.0, 0.0, 17.0]], "empty": ["Mo 2.14 -0.85 0.00", "Se 3.93 -1.35 1.68", "Se 3.93 -1.35 -1.68", "Se -3.90 1.49 1.64", "Se -3.90 1.49 -1.64", "Mo -0.38 -0.86 0.00", "Mo -2.23 2.57 0.00", "Se -2.41 4.35 1.70", "Se -2.41 4.35 -1.70", "Mo 0.11 2.32 0.00", "Se 0.83 0.56 1.72", "Se 0.83 0.56 -1.72", "Mo -0.78 5.26 0.00", "Se 0.81 4.11 1.64", "Se 0.81 4.11 -1.64", "Mo -2.32 -3.28 0.00", "Se -0.70 -4.23 1.68", "Se -0.70 -4.23 -1.68", "Mo 0.88 -3.24 0.00", "Se -5.62 -1.36 1.63", "Se -5.62 -1.36 -1.63", "Mo -3.90 -0.42 0.00", "Se -2.21 -1.35 1.67", "Se -2.21 -1.35 -1.67"], "landing_from_above": ["Nb -1.27 1.24 1.80", "Mo 2.27 -1.03 0.05", "Se 4.04 -1.50 1.71", "Se 3.99 -1.50 -1.68", "Se -4.01 1.47 1.73", "Se -4.03 1.47 -1.68", "Mo -0.36 -0.17 -0.04", "Mo -2.45 2.53 -0.04", "Se -2.48 4.34 1.67", "Se -2.44 4.39 -1.75", "Mo 0.43 2.43 0.08", "Se 1.32 0.70 1.83", "Se 1.87 1.02 -1.48", "Mo -0.85 5.27 0.00", "Se 0.73 4.25 1.74", "Se 0.71 4.20 -1.67", "Mo -2.28 -3.20 -0.01", "Se -0.66 -4.16 1.63", "Se -0.66 -4.15 -1.66", "Mo 1.09 -3.20 -0.01", "Se -5.65 -1.39 1.64", "Se -5.63 -1.38 -1.62", "Mo -3.94 -0.38 0.03", "Se -2.11 -1.25 1.67", "Se -2.11 -1.20 -1.61"], "deepest_minimum": ["Nb -0.55 -0.07 0.17", "Mo 2.33 -0.90 -0.08", "Se 3.99 -1.48 1.69", "Se 4.06 -1.48 -1.72", "Se -3.94 1.55 1.70", "Se -3.96 1.53 -1.61", "Mo 0.28 -1.62 -1.58", "Mo -2.29 2.54 0.03", "Se -2.46 4.37 1.71", "Se -2.48 4.35 -1.66", "Mo 0.24 2.50 -0.05", "Se 1.78 1.08 1.46", "Se 1.21 0.76 -1.83", "Mo -0.86 5.33 0.01", "Se 0.69 4.22 1.69", "Se 0.71 4.27 -1.71", "Mo -2.32 -3.20 0.00", "Se -0.70 -4.18 1.67", "Se -0.72 -4.14 -1.73", "Mo 1.03 -3.35 0.02", "Se -5.65 -1.35 1.68", "Se -5.65 -1.34 -1.58", "Mo -3.94 -0.33 0.07", "Se -2.21 -1.27 1.74", "Se -2.25 -1.21 -1.64"], "top_of_the_path": ["Nb -1.49 0.74 0.93", "Mo 2.86 0.23 0.07", "Se 4.11 -1.25 1.68", "Se 4.05 -1.22 -1.62", "Se -3.95 1.50 1.76", "Se -4.05 1.46 -1.62", "Mo 0.00 -1.25 0.14", "Mo -2.52 2.72 -0.06", "Se -2.49 4.46 1.66", "Se -2.46 4.44 -1.83", "Mo 0.31 2.32 0.04", "Se 1.01 0.48 1.86", "Se 0.99 0.35 -1.60", "Mo -0.82 5.23 -0.07", "Se 0.77 4.15 1.64", "Se 0.77 4.08 -1.71", "Mo -2.37 -3.35 0.04", "Se -0.79 -4.37 1.71", "Se -0.81 -4.27 -1.72", "Mo 0.75 -3.38 0.01", "Se -5.74 -1.40 1.72", "Se -5.66 -1.35 -1.61", "Mo -4.06 -0.44 0.13", "Se -2.34 -1.57 1.84", "Se -2.07 -1.20 -1.36"]}, "run_times": ["relaxation with r²SCAN+rVV10 in our DFT code (3 atoms): 7 s on 8 vCPUs (AMD EPYC).", "starting structures, relaxed by the learned potential PET-MAD-S 1.6 (77 atoms): 75 s on 4 vCPUs (AMD EPYC).", "r²SCAN+rVV10 relaxations in our DFT code, with searches for lower electronic states, 39 runs (77 to 78 atoms): 185 to 1,557 s each on 16 vCPUs (AMD EPYC).", "a search for resting places and paths, by the learned potential PET-MAD-S 1.6 (78 atoms): 1,301 s on 8 vCPUs (AMD EPYC).", "r²SCAN+rVV10 climbing elastic band in our DFT code, with a search for lower electronic states at its top, 12 runs (78 atoms): 936 to 3,812 s each on 16 vCPUs (AMD EPYC).", "single points in our DFT code, with searches for lower electronic states, by r²SCAN+rVV10, rev-vdW-DF2, RPBE, 7 runs (1 to 78 atoms): 61 to 1,230 s each on 16 vCPUs (AMD EPYC, AMD EPYC 9755, Intel Xeon 6975P-C).", "HSE06+rVV10 single point in our DFT code, started from r²SCAN+rVV10's, with searches for lower electronic states, 5 runs (1 to 78 atoms): 25 to 102 s each on one H200.", "single points in our DFT code, with searches for lower electronic states, by r²SCAN+rVV10 (77 atoms): 598 s on 16 vCPUs (AMD EPYC).", "r²SCAN+rVV10 relaxation of the solid metal in our DFT code (1 atoms): 9 s on 8 vCPUs (AMD EPYC)."]}